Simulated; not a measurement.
{"formula": "MgCO3", "space_group": "R-3c", "property": "point defect", "of": {"defect": "Tm on Mg's site"}, "method": {"name": "HSE06 supercell at one k-point, with the atoms held where r²SCAN left them after a search in PBEsol, and corrected for its size, with the 4f electrons of Tm held in the core, as many as Tm³⁺ has", "program": "VASP 6.6.1, with our DFT code for the band gap and the permittivities, and pydefect 0.10.1 for the correction", "known_error": "This sort of defect wasn't checked systematically, but donors' levels deeper than 0.1 eV were 0.3 eV from measured ones on average, and anion vacancies' 0.5 eV; any level at which the 4f shell of Tm gains or loses an electron is missing, and so is any charge that needs one."}, "notes": ["Charges from +1 to −1 were calculated, in a supercell of 110 atoms whose images lie 10.3 Å apart. There, at one mean-value k-point, away from Γ, VASP relaxed twelve defect structures with PBEsol, and then, with r²SCAN, the best at each charge that the defect held. A relaxation stops, often at its first step in the second functional, once it is predicted to gain under 4 meV more in the first or 8 meV in the second, and that gain is counted. One that runs out of steps may have up to 50 meV left. The size correction (after Kumagai and Oba) uses a static permittivity of 5.5 to 7.1 by axis.", "The 4f electrons of Tm are held in the core, so any band edge, level or trapping that they would bring is left out.", "Only the nearest neighbours are listed, so longer bonds may be left out.", "The remaining notes are on the crystal's structure and ground state.", "The gap in r²SCAN is typically 20 to 30% too narrow, by our tests."], "caution": "Some of these results are doubtful; see the notes after them.", "values": {"host_band_gap_eV": 7.16, "stable_charges": [1, 0, -1], "transition_levels": [{"charges": "+1/0", "above_valence_band_eV": 5.86, "below_conduction_band_eV": 1.3}, {"charges": "0/-1", "above_valence_band_eV": 6.0, "below_conduction_band_eV": 1.16}]}, "structure": {"cell": {"a": 4.636, "c": 14.949}, "sites": [["Mg", "6b", 0, 0, 0], ["C", "6a", 0, 0, 0.25], ["O", "18e", 0.277, 0, 0.25]], "relaxed_in": "r²SCAN", "starting_structure": "a measured one from the Crystallography Open Database"}, "ground_state": {"method": "r²SCAN", "program": "our DFT code", "energy_above_hull_meV_per_atom": 0, "magnetic_order": "none"}, "notes_on_the_results": {"notes": ["VASP then ran HSE06 on three of the defect's structures and on the perfect cell, with the atoms held. Those are the states that were stable in r²SCAN or might become so, and the hybrid hasn't tested any other charge. The valence-band top is the perfect cell's highest level, moved by r²SCAN's step from its k-point to the true top, and the gap of 7.2 eV is HSE06's by our DFT code.", "As the Fermi level rises through the gap, the defect's charge goes from +1 to 0, then −1. (+1/0) lies 5.86 eV above the valence-band top and 1.30 eV below the conduction-band bottom. (0/−1) lies 6.00 eV above the valence-band top and 1.16 eV below the conduction-band bottom.", "Counting from the valence-band top, the study from r²SCAN's energies, in the same gap, has (+1/0) at 5.71 eV; (0/−1) at 5.97 eV.", "At a charge of +1, it has 6 O at 2.22 Å, where Mg had 6 O at 2.10 Å. At a charge of 0, with one unpaired electron and 48% of the atoms' spin on one C, it has 6 O at 2.13 to 2.33 Å and 1 C at 2.58 Å, where Mg had 6 O at 2.10 Å, and lies 0.3 Å off the site. At a charge of −1, it has 6 O at 2.10 to 2.46 Å and 1 C at 2.30 Å, where Mg had 6 O at 2.10 Å, and lies 0.4 Å off the site.", "The charge 0 is stable by only 0.07 eV, which is within this method's error, so it may not be stable at all. In the study in r²SCAN, the last electron at a charge of −1 is bound hardly more deeply, if at all, than one that traps itself in the perfect crystal, which gains 1.32 eV with its self-interaction avoided. So it may belong or pass to the host, and that charge may not be stable. HSE06 often makes so wide a gap too narrow, by a few tenths of an eV or, in the widest, by over 2 eV, so levels may lie further from one edge or both than is given, and one just inside the true gap may be missed.", "The remaining notes are on the crystal's structure and ground state.", "Learned potentials relaxed some other structures of this formula and put them higher, and DFT didn't calculate them, so one may still be lower."]}, "run_times": {"this_property": ["Our DFT code, r²SCAN single point (10 atoms, 100 k-points): 6 s on 4 vCPUs (AMD EPYC).", "Our DFT code, HSE06 single point with band energies (10 atoms, 4×4×4 k-mesh, bands at 4 k-points): 15 s on 16 vCPUs (AMD EPYC).", "Our DFT code, r²SCAN single point with band energies (10 atoms, 200 k-points, bands at 4 k-points): 4 s on 4 vCPUs (AMD EPYC).", "Our DFT code, r²SCAN DFPT Γ-point phonons, permittivity and Born charges with their ground state (10 atoms, 100 k-points, further k-points of its own for the field's response): 9 s on 16 vCPUs (AMD EPYC).", "pydefect, finite-size charge corrections, 13 runs: 2 to 3 s each on 4 vCPUs (AMD EPYC), summing to 35 s.", "Its runs, timed or not, include those on the perfect crystal, and the semilocal search for the defect's structures."]}}